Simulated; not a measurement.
{"formula": "Rb2GaPu3O12", "space_group": "C2/m", "property": "relaxed structure and formation energy", "method": {"name": "r²SCAN", "program": "dft", "known_error": "On compounds of Pa to Cm in our tests, with or without rVV10, it missed over 50 measured formation enthalpies by 0.07 to 0.08 eV per atom and 147 volumes by 2.2% on average."}, "notes": ["A learned potential took the relaxation's first steps, and DFT finished it. No distortion of lower symmetry was looked for, except any that an order of spins or orbitals brings, so the crystal may be unstable against one.", "The values with spin–orbit coupling rest on a further run, with no atom moved and the spins started along c. All the others leave it out. With Pa to Cm we haven't tested the coupling's effect on the formation energy against measurement, and it can differ much between functionals and between programs.", "The hull is built from a list of measured and predicted phases of these elements, in the same method. Most of those were relaxed by a learned potential and then loosely by DFT, which in a few left the potential's cell as it was.", "In our tests the cohesive energies of Th to Cm missed by up to 1 eV per atom.", "The density takes Pu's mass number as 244.", "A label such as Pu1 counts that element's sites, in the structure's order.", "The formation energy is relative to bcc Rb, α-Ga, distorted δ-Pu (not its usual form, antiferromagnetic in r²SCAN, unlike the real metal) and O₂ molecules.", "Our list of phases has no other structure of this formula, so none was compared.", "A partly filled 5f shell has several states in r²SCAN, and a calculation can end in one that is up to 0.1 eV per atom above the lowest, with another gap and another ranking of the magnetic orders. An order of the 5f electrons can distort a crystal far more here than it really does: in our tests it strained a cubic one by 3.5%.", "The moments on plutonium are the spins alone, without the orbital moment, which opposes the spin and is usually as large or larger. The real moments on plutonium, and their order, may be quite different, or they may vanish.", "Plutonium has no stable isotope, so this crystal is radioactive.", "With spin–orbit coupling a gap in r²SCAN is usually too narrow, so it needn't be nearer the real one than the gap without.", "r²SCAN can choose the wrong magnetic order, or give one to a crystal that really has none."], "caution": "Some of these results are doubtful; see the notes after them.", "structure": {"cell": {"a": 12.326, "b": 7.794, "c": 7.363, "beta": 120.61}, "sites": [["Rb", "4i", 0.3594, 0, 0.6081], ["Ga", "2a", 0, 0, 0], ["Pu", "2c", 0, 0, 0.5], ["Pu", "4e", 0.25, 0.25, 0], ["O", "4i", 0.0563, 0, 0.2953], ["O", "4i", 0.3237, 0, 0.0705], ["O", "8j", 0.1256, 0.1838, 0.062], ["O", "8j", 0.1278, 0.1832, 0.6651]], "relaxed_in": "r²SCAN", "before_relaxation": {"source": "a calculated one from the Alexandria database", "space_group": "R-3m", "cell": {"a": 7.846, "c": 17.616}, "sites": [["Rb", "6c", 0, 0, 0.3703], ["Ga", "3a", 0, 0, 0], ["Pu", "9d", 0.5, 0, 0.5], ["O", "18h", 0.1222, 0.8778, 0.9376], ["O", "18h", 0.1274, 0.8726, 0.1941]]}}, "values": {"formation_energy_eV_per_atom": -2.404, "energy_above_hull_meV_per_atom": 91, "cohesive_energy_eV_per_atom": 5.08, "band_gap_eV": 0.92, "gap_is_direct": false, "least_direct_gap_eV": 1.01, "density_g_per_cm3": 6.35, "volume_Å3_per_atom": 16.91, "magnetic_order": "ferrimagnetic", "kind_of_order_is_decided_in_this_method": true, "net_moment_μB_per_formula_unit": 3.0, "formation_energy_with_spin_orbit_eV_per_atom": -2.493, "band_gap_with_spin_orbit_eV": 0.7, "dimensions_of_bonding": 3, "is_polar": false, "nearest_neighbours_Å": {"Pu–O": 1.88, "Ga–O": 1.92, "Rb–O": 3.24}, "neighbours": {"Rb": "12 O at 3.24 to 3.84 Å [4 more O at 3.97 to 4.00 Å]", "Ga": "6 O (2 at 1.92 and 4 at 1.98 Å) [GaO₆ octahedron]", "Pu1": "6 O (2 at 1.95 and 4 at 2.01 Å) [PuO₆ octahedron]", "Pu2": "6 O (2 at 1.88, 2 at 2.10 and 2 at 2.20 Å) [PuO₆ octahedron, uneven bonds]", "O1 and O3": "1 Ga at 1.92 to 1.98 Å, 1 Pu at 1.88 to 1.95 Å and 1 Rb at 3.24 to 3.40 Å", "O2": "2 Pu at 2.10 Å (136° apart) and 3 Rb (1 at 3.38, 1 at 3.65 and 1 at 3.75 Å)", "O4": "2 Pu at 2.01 and 2.20 Å (136° apart) and 2 Rb at 3.24 and 3.40 Å"}, "shortest_distances_of_other_pairs_Å": {"Ga–Pu": 3.65, "Pu–Pu": 3.9}, "lowest_mixture_of_other_formulas": [{"formula": "RbPuO4", "space_group": "P2_1/c", "share_of_atoms": 0.667, "formation_energy_eV_per_atom": -2.411, "structure_is_by_analogy": true}, {"formula": "PuO2", "space_group": "Fm-3m", "share_of_atoms": 0.167, "formation_energy_eV_per_atom": -3.581, "structure_is_from": "the Materials Project"}, {"formula": "Ga2O3", "space_group": "C2/m", "share_of_atoms": 0.139, "formation_energy_eV_per_atom": -2.087, "structure_is_from": "the Materials Project"}, {"formula": "O2", "space_group": "C2/m", "share_of_atoms": 0.028, "formation_energy_eV_per_atom": -0.028, "structure_is_from": "the Materials Project"}], "energy_above_that_mixture_meV_per_atom": 91}, "notes_on_the_results": {"notes": ["The crystal's relaxation began in space group R-3m with 18 atoms in the primitive cell, and didn't keep that symmetry.", "Through its 6 O, Ga shares corners with 6 Pu. Through its 6 O, each Pu shares corners with 2 Ga and 4 Pu (Pu–O–Pu 136°). That count leaves out Rb.", "Against the structure on which the magnetic orders were first compared, the lowest one's relaxation strains the crystal by up to 1.0% and shifts atoms by up to 0.15 Å.", "The band gap is indirect, from a point near k = (0, 0.52, 0.5) to Γ. Both edges of the gap belong to the majority spin. The least direct gap within one spin lies at Γ. r²SCAN puts the filled 5f levels of plutonium too high and the empty ones too low, so the real gap may be much wider than r²SCAN's, as it was by 1.5 to 2 eV in our tests of three dioxides. Here k is in the reciprocal axes of the conventional cell."]}, "run_times": {"relaxation_and_ground_state": ["The learned potential PET-OMat, first guess at the structure, which DFT may not use (18 atoms): 6 s on 4 vCPUs (AMD EPYC).", "r²SCAN single point, 3 runs (18 atoms): from 31 s (4×4×4 k-mesh, light settings) to 46 s (4×4×4 k-mesh, spin-polarised, light settings) on 4 vCPUs (Intel Xeon), summing to 1.8 min.", "r²SCAN single point, 18 runs (spin-polarised): from 9 s (18 atoms, 4×4×4 k-mesh, light settings) to 3.5 min (36 atoms, 32 k-points, light settings) on 16 vCPUs, summing to 18 min.", "r²SCAN relaxation, 4 runs (spin-polarised): from 86 s (18 atoms, 5×5×5 k-mesh, 6 steps) to 11 min (36 atoms, 36 k-points, 11 steps) on 16 vCPUs (Intel Xeon), summing to 21 min.", "r²SCAN single point with band energies, 3 runs (18 atoms, spin-polarised): from 13 s (48 k-points, bands at 17 k-points) to 1.8 min (5×5×5 k-mesh, bands at 146 k-points) on 16 vCPUs, summing to 2.6 min.", "r²SCAN+SOC single point with band energies, 2 runs (18 atoms, 48 k-points): 4.0 min (with a search for the band edges over many further k-points) and 4.1 min (bands at 17 k-points) on 16 vCPUs.", "Together these used 13 vCPU-hours."]}}